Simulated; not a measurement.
{"formula": "Ni21Sn2B6", "space_group": "Fm-3m", "property": "Bader charges", "method": {"name": "r²SCAN, with Bader's analysis of the density", "program": "our DFT code", "known_error": "In our tests on over 100 crystals, our DFT code's and VASP's mean charges of an element differed by 0.01 e in the median, and by about 0.3 e at most, in perchlorates, where our DFT code's match a calculation with all the electrons."}, "notes": ["Sites are numbered by element in the order of the structure's list, and are given only where an element's atoms differ by 0.05 e or more.", "A Bader charge is not an oxidation state: in a salt it's usually smaller, and in an alloy it also counts how the atoms share the space.", "Our own script averages the atoms' charges, and gives any maximum of the density on a bond between two like atoms of a non-metal or metalloid to those atoms.", "Electrons between the atoms, as in an electride, count as an atom's unless the density has a maximum there.", "The values leave out spin–orbit coupling.", "The remaining notes are on the crystal's structure and ground state.", "r²SCAN can give a metal moments that are too large, or that the real one lacks, and can choose the wrong order."], "structure": {"cell": {"a": 10.486}, "sites": [["Ni", "4a", 0, 0, 0], ["Ni", "32f", 0.3853, 0.3853, 0.3853], ["Ni", "48h", 0, 0.1681, 0.1681], ["Sn", "8c", 0.25, 0.25, 0.25], ["B", "24e", 0.2724, 0, 0]], "relaxed_in": "r²SCAN", "starting_structure": "a calculated one from the Materials Project"}, "values": {"mean_charges_e": {"Ni": 0.02, "Sn": 0.68, "B": -0.3}, "charges_of_unlike_sites_e": {"Ni1": 0.19, "Ni2": -0.01, "Ni3": 0.03}, "mean_basin_volumes_Å3": {"Ni": 10.2, "Sn": 15.1, "B": 7.2}}, "ground_state": {"method": "r²SCAN", "program": "our DFT code", "energy_above_hull_meV_per_atom": 0, "magnetic_order": "ferromagnetic"}, "run_times": {"this_property": ["Our DFT code, r²SCAN single point with Bader charges (29 atoms, 8×8×8 k-mesh, spin-polarised): 96 s on 16 vCPUs (AMD EPYC)."]}}